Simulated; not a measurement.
{"formula": "LaMnGe3", "space_group": "I4mm", "property": "magnetic ground state among collinear orders", "method": {"name": "r²SCAN", "program": "dft", "known_error": "On metals of V to Ni other than oxides and halides in our tests, it told rightly whether a magnet has a net moment or is an antiferromagnet in 82 of 96, made strong magnets' net moments 14% too large on average, and gave moments to 13 of 22 that have no magnetic order. Its competing phases and elements may have used any of our builds. Put on one zero, their energies agreed within 0.13 meV per atom in nine of ten, but about one magnetic run in fifty ended in another state."}, "notes": ["The moments are spins alone, and a site's is that within a sphere whose radius is about 0.4 of its atom's shortest bond.", "A label such as Ge1 counts that element's sites, in the structure's order.", "Plain r²SCAN's moments in the antiferromagnetic metals that we tested were about right where the measured ones are large, but 1 to 2 μB too high where those are about 2 μB or less. Plain r²SCAN also gives moments, small or large, to many metals that have no magnetic order."], "caution": "Some of these results are doubtful; see the notes after them.", "values": {"magnetic_order": "antiferromagnetic", "kind_of_order_is_decided_in_this_method": false, "net_moment_μB_per_formula_unit": 0.0, "site_moments_μB": {"La": [0.1, -0.1, 0.0], "Mn": [2.97, -2.97, 2.74, -2.74], "Ge1": [0.09, -0.09, 0.06, -0.06], "Ge2": [0.08, -0.08, 0.02, -0.02]}, "list_of_orders": [{"order": "parallel spins", "energy_meV_per_magnetic_atom": 0}, {"order": "the ground state's order (spins opposed in 1/4 of the Mn–Mn pairs at 4.51 Å and 1/4 at 5.91 Å)", "energy_meV_per_magnetic_atom": 10.0}, {"order": "spins opposed in half of the Mn–Mn pairs at 4.51 Å and half at 5.91 Å", "energy_meV_per_magnetic_atom": 42}, {"order": "spins opposed in all of the Mn–Mn pairs at 4.51 Å and half at 5.91 Å", "energy_meV_per_magnetic_atom": 62}]}, "structure": {"cell": {"a": 4.496, "c": 9.972}, "sites": [["La", "2a", 0, 0, 0], ["Mn", "2a", 0, 0, 0.3334], ["Ge", "2a", 0, 0, 0.5737], ["Ge", "4b", 0, 0.5, 0.2359]], "relaxed_in": "r²SCAN", "starting_structure": "a calculated one from the Alexandria database"}, "ground_state": {"method": "r²SCAN", "program": "dft", "energy_above_hull_meV_per_atom": 115}, "notes_on_the_results": {"notes": ["By their coarse meshes of k-points, the list's energies can be several meV off.", "Another structure of this formula, one built by analogy with a form of LaCrGe₃, in space group P6_3/mmc, lies 65 meV per atom below the crystal.", "The magnetic order is undecided, since the lowest states are too close to rank with confidence. One of them has a net moment of 2.6 μB per formula unit, and the values are for another. Spins are opposed in 1/4 of the Mn–Mn pairs at 4.50 Å and in 1/4 at 5.91 Å. The spins form (101) layers 4.1 Å apart, two up and two down.", "This is the lowest state found from six collinear starts. The list's distances and energies, per Mn, are from rougher runs with fewer k-points, on the structure relaxed from parallel spins. With the two compared states relaxed and with the full k-points, this state lies 1.9 meV per Mn below parallel spins. The list leaves out further states, from +91 up.", "By our own fit to the orders' energies, the couplings compete. So a non-collinear order, which this search leaves out, may be lower.", "In its magnetic order, a distortion strains the crystal by up to 0.7% and shifts atoms by up to 0.07 Å, which is averaged out in the structure that is given."]}}